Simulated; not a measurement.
{"formula": "NbIr", "space_group": "P4/mmm", "property": "the elastic constants, and the bulk, shear and Young's moduli", "method": {"name": "small strains, starting from the crystal as relaxed in r²SCAN+rVV10", "program": "our DFT code", "run_in": "r²SCAN+rVV10", "as_run": ["Our DFT code strained the relaxed crystal, in r²SCAN+rVV10."], "in_general": "The cell is strained slightly along each independent direction, its atoms are relaxed, and the elastic constants are read from the stresses, in the ground state's own method and magnetic order. The moduli are Hill's means for a dense polycrystal at 0 K. They say how a perfect crystal gives at first, and nothing of when it yields or breaks. Our DFT code, VASP or ABINIT gives the forces and stresses, and our own scripts fit the constants to them. Outside our DFT code they also relax the atoms, and they correct VASP's stress for its cutoff."}, "notes": ["Our DFT code strained the relaxed crystal, in r²SCAN+rVV10."], "values": {"bulk_modulus_in_GPa": 283, "shear_modulus_in_GPa": 113, "Young's_modulus_in_GPa": 300}, "structure": {"cell": {"a": 2.853, "c": 3.86}, "sites": [["Nb", "1a", 0, 0, 0], ["Ir", "1d", 0.5, 0.5, 0.5]], "relaxed_in": "r²SCAN+rVV10", "starting_structure": "a measured one from the Crystallography Open Database"}, "notes_on_the_results": {"notes": ["Elastic constants in GPa (atoms relaxed under strains of about 2%, x along a and y in the plane of a and b): C₁₁ = 466, C₁₂ = 155, C₁₃ = 208, C₃₃ = 484, C₄₄ = 141, C₆₆ = 50.7.", "A polycrystal, by Hill's mean: bulk modulus 283 GPa, shear modulus 113 GPa, Young's modulus 300 GPa, Poisson's ratio 0.32."]}, "run_times": {"this_calculation": ["Our DFT code, r²SCAN+rVV10 relaxation in a fixed cell for the elastic constants, 4 runs (2 atoms, 17,661 k-points, 1 step): 10 to 41 s each on 16 vCPUs, summing to 84 s."]}}